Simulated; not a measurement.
{"formula": "Cr2Te2IBr", "space_group": "Pmm2", "property": "magnetic ground state among collinear orders", "method": {"name": "r²SCAN+rVV10", "program": "dft", "known_error": "On oxides and halides that come out as metals without a U in our tests, it told rightly whether a magnet has a net moment or is an antiferromagnet in 25 of 44, and gave moments to 32 of 38 that have no magnetic order. Its competing phases and elements may have used any of our builds. Put on one zero, their energies agreed within 0.13 meV per atom in nine of ten, but about one magnetic run in fifty ended in another state."}, "notes": ["The moments are spins alone, and a site's is that within a sphere whose radius is about 0.4 of its atom's shortest bond.", "A label such as Cr1 counts that element's sites, in the structure's order.", "The values with spin–orbit coupling rest on a further run, with no atom moved and the spins started along c. All the others leave it out.", "The polarisation is averaged over about 0.1 eV.", "Moments that are too large can reverse the polarisation's sign, as they do in iron.", "In our tests, without rVV10, r²SCAN made most magnetic metals' net moments too large, a few by over half. A weak moment can be several times too large, and even a large one may not be real.", "Without a U, r²SCAN+rVV10 can turn an insulating oxide or halide with moments into a metal.", "r²SCAN's large moments on Cr made several metals' volumes over 5% too large in our tests."], "caution": "Some of these results are doubtful; see the notes after them.", "values": {"magnetic_order": "ferromagnetic", "kind_of_order_is_decided_in_this_method": false, "net_moment_μB_per_formula_unit": 6.1, "magnetisation_T": 0.42, "site_moments_μB": {"Cr1": 3.1, "Cr2": 3.14, "Te1": -0.2, "Te2": -0.22, "I": -0.04}, "spin_polarisation_at_fermi_level_percent": 65, "with_spin_orbit": {"sizes_of_spin_moments_μB": {"Cr": 3.13, "Te": 0.22}, "net_spin_moment_μB_per_formula_unit": 6.09}, "without_it_on_the_same_k_points": {"sizes_of_spin_moments_μB": {"Cr": 3.11, "Te": 0.22}, "net_spin_moment_μB_per_formula_unit": 6.06}, "list_of_orders": [{"order": "parallel spins", "energy_meV_per_magnetic_atom": 0}, {"order": "spins opposed in none of the Cr1–Cr1 pairs at 3.84 Å, none of the Cr2–Cr2 pairs at 3.84 Å, none of the Cr1–Cr2 pairs at 4.08 Å, none of the Cr1–Cr1 pairs at 5.46 Å, none of the Cr2–Cr2 pairs at 5.46 Å and all of the Cr1–Cr2 pairs at 6.63 Å", "energy_meV_per_magnetic_atom": 1.7}, {"order": "spins opposed in none of the Cr1–Cr1 pairs at 3.84 Å, none of the Cr2–Cr2 pairs at 3.84 Å, 1/4 of the Cr1–Cr2 pairs at 4.08 Å, half of the Cr1–Cr1 pairs at 5.46 Å, half of the Cr2–Cr2 pairs at 5.46 Å and 3/4 of the Cr1–Cr2 pairs at 6.63 Å", "energy_meV_per_magnetic_atom": 23}, {"order": "spins opposed in none of the Cr1–Cr1 pairs at 3.84 Å, none of the Cr2–Cr2 pairs at 3.84 Å, half of the Cr1–Cr2 pairs at 4.08 Å, all of the Cr1–Cr1 pairs at 5.46 Å, all of the Cr2–Cr2 pairs at 5.46 Å and half of the Cr1–Cr2 pairs at 6.63 Å", "energy_meV_per_magnetic_atom": 40}]}, "structure": {"cell": {"a": 3.829, "b": 5.47, "c": 8.085}, "sites": [["Cr", "1a", 0, 0, 0], ["Cr", "1d", 0.5, 0.5, 0.2906], ["Te", "1b", 0, 0.5, 0.0525], ["Te", "1c", 0.5, 0, 0.2393], ["I", "1b", 0, 0.5, 0.5278], ["Br", "1c", 0.5, 0, 0.7911]], "relaxed_in": "r²SCAN+rVV10", "starting_structure": "a calculated one, made by putting other elements into a structure from the Materials Project or the Crystallography Open Database and relaxing it with the learned potential PET-OMat"}, "ground_state": {"method": "r²SCAN+rVV10", "program": "dft", "energy_above_hull_meV_per_atom": 24}, "notes_on_the_results": {"notes": ["By their coarse meshes of k-points, the list's energies can be several meV off.", "The crystal's relaxation moved far from the starting structure.", "The magnetic order is undecided, since the lowest states are too close to rank with confidence. One of them has opposed spins and no net moment, and the values are for another. The pairs that Te bridges at over 140° are Cr–Te–Cr at 5.47 Å (162 to 163°).", "This is the lowest state found from 15 collinear starts. The list's distances and energies, per Cr, are from rougher runs with fewer k-points, on the structure relaxed from parallel spins. With the two compared states relaxed and with the full k-points, the best other state lies 1.6 meV per Cr higher. The list leaves out further states, from +49 up."]}}